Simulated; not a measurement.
{"formula": "La2Rh2Pd4B", "space_group": "P4/mmm", "property": "orbital make-up of the electronic states", "method": {"name": "r²SCAN, with Löwdin's projections of the states", "program": "our DFT code", "known_error": "In our tests on 61 crystals, our DFT code and VASP agreed within 0.05 eV on a centre and 1 point on a share nine times in ten, but another choice of orbitals often changes a share by 10 to 60% of itself, and typically moves a centre by 0.1 eV, or by 0.3 for an early metal's d and 0.7 for a metal's p."}, "notes": ["Our DFT code projects the states on free atoms' orbitals, made orthogonal by Löwdin's method, and our own script averages over energy, so counts and shares are approximate.", "A shell's centre is the mean energy of the middle 80% of its filled states, over all its element's atoms, and its marks are the means around their 10% and 90% points. Its count includes its share of the bonds, so a formally empty shell has one too.", "Energies are from the Fermi level, and states are counted down to −12 eV, or −17 for La 5d and B 2p. A shell may have gaps between its marks, so its centre is a mean and needn't be a level. Weight in a distant band can pull a mark far out, and the centre too.", "Densities of states are of both spins, and are converged to about 5%, except beside narrow peaks and in dips. Those at the Fermi level are averaged over about 0.1 eV, so beside a steep edge they take in its tail.", "The rest of the states lies in shells that aren't named, such as most elements' outer s, or in no orbital, as between the atoms. Most metals' empty p shells aren't projected on, so their neighbours' counts and shares take in part of that weight.", "The d shell of La is wide enough to take in part of the neighbours' states, so its weight in the filled states and at the Fermi level can be too high.", "The f shell of La is empty in the free atom, so its count is mixed in from other states, and its weight in the filled states and at the Fermi level depends much on the projection."], "values": {"filled_shells": {"La 5d": {"electrons_per_atom": 2.1, "centre_eV": -2.87, "lower_mark_eV": -4.7, "upper_mark_eV": -0.8}, "La 4f": {"electrons_per_atom": 0.2, "centre_eV": -2.3, "lower_mark_eV": -4.0, "upper_mark_eV": -0.9}, "Rh 4d": {"electrons_per_atom": 8.3, "centre_eV": -2.32, "lower_mark_eV": -4.7, "upper_mark_eV": -0.8}, "Pd 4d": {"electrons_per_atom": 9.3, "centre_eV": -2.84, "lower_mark_eV": -4.3, "upper_mark_eV": -1.4}, "B 2p": {"electrons_per_atom": 2.3, "centre_eV": -4.26, "lower_mark_eV": -5.7, "upper_mark_eV": -1.1}}, "states_at_the_fermi_level_per_eV_per_atom": 0.19, "mean_states_per_eV_per_atom_in_ranges_from_the_fermi_level": {"−1.5 to 0 eV": 0.73, "−0.3 to 0 eV": 0.23, "0 to 0.3 eV": 0.16, "0 to 1.5 eV": 0.16}, "shares_at_the_fermi_level_percent": {"La 5d": 21, "B 2p": 16, "Rh 4d": 16, "Pd 4d": 14, "La 4f": 3, "the rest": 30}, "states_at_the_fermi_level_per_eV_per_atom_of_its_element": {"La 5d": 0.18, "La 4f": 0.023, "Rh 4d": 0.14, "Pd 4d": 0.06, "B 2p": 0.29}}, "structure": {"cell": {"a": 4.276, "c": 8.335}, "sites": [["La", "2g", 0, 0, 0.2497], ["Rh", "2e", 0, 0.5, 0.5], ["Pd", "2f", 0, 0.5, 0], ["Pd", "2h", 0.5, 0.5, 0.2397], ["B", "1d", 0.5, 0.5, 0.5]], "relaxed_in": "r²SCAN", "starting_structure": "a calculated one, made by putting other elements into a structure from the Materials Project or the Crystallography Open Database and relaxing it with the learned potential PET-OMat"}, "ground_state": {"method": "r²SCAN", "program": "our DFT code", "energy_above_hull_meV_per_atom": 0, "magnetic_order": "none"}, "notes_on_the_results": {"notes": ["Within 1.5 eV of the Fermi level the density of states, per eV and atom and averaged over about 0.1 eV, is highest (1.61) at the lower end of that range. Within 1.5 eV of the Fermi level it is lowest (0.057) at +0.65 eV."]}, "run_times": {"this_property": ["Our DFT code, r²SCAN single point with density of states (9 atoms, 320 k-points, 1,800-point k-mesh for the density of states): 17 s on 16 vCPUs (AMD EPYC)."]}}